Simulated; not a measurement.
{"formula": "CsLaSiSe4", "space_group": "P2_1", "property": "band gap", "method": {"name": "HSE06, without phonons or spin–orbit coupling, but for the values that name the coupling", "program": "dft", "known_error": "In our tests on 150 semiconductors to which it gave 1 to 4 eV, HSE06 missed the measured gap by 0.3 eV on average, and was up to about 1 eV too narrow in ionic ones."}, "notes": ["HSE06's band edges were sought on its k-mesh, at points where the ground state's bands lie at or near their edges, and where its own levels pointed to a narrower gap. So a place that symmetry doesn't fix is usually taken from those bands, and is only rough.", "In our tests on 16 gaps under 4 eV, HSE06 with the coupling was 0.2 eV narrower than measured on average, and it can be 1 eV narrower in an ionic crystal.", "Coordinates of k are in the reciprocal axes of the conventional cell."], "values": {"band_gap_eV": 3.14, "gap_type": "indirect", "valence_top_at": "Γ", "conduction_bottom_at": "near k = (0.39, 0, −0.25)", "least_direct_gap_eV": 3.22, "least_direct_gap_at": "zone-boundary point k = (0.5, 0, −0.5)", "band_gap_with_spin_orbit_eV": 3.07}, "structure": {"cell": {"a": 6.723, "b": 7.081, "c": 9.772, "beta": 110.01}, "sites": [["Cs", "2a", 0.2275, 0, 0.4327], ["La", "2a", 0.2698, 0.9816, 0.9534], ["Si", "2a", 0.3018, 0.5112, 0.1789], ["Se", "2a", 0.109, 0.5074, 0.3265], ["Se", "2a", 0.0996, 0.5477, 0.9403], ["Se", "2a", 0.4604, 0.2526, 0.7775], ["Se", "2a", 0.5024, 0.2448, 0.2105]], "relaxed_in": "r²SCAN+rVV10", "starting_structure": "a calculated one from the Open Quantum Materials Database"}, "ground_state": {"method": "r²SCAN+rVV10", "program": "dft", "energy_above_hull_meV_per_atom": 0, "band_gap_eV": 2.68, "magnetic_order": "none"}, "notes_on_the_results": {"notes": ["The gap with spin–orbit coupling is HSE06's, less the 0.07 eV that the coupling takes from the gap in r²SCAN on this structure."]}, "run_times": {"this_property": ["HSE06 single point with band energies (14 atoms, 24 k-points, bands at 6 k-points): 28 s on 16 vCPUs (AMD EPYC).", "r²SCAN single point, 2 runs (14 atoms): 21 s (24 k-points) and 51 s (90 k-points) on 4 vCPUs (Intel Xeon).", "r²SCAN single point with band energies (14 atoms, 24 k-points, bands at 71 k-points): 14 s on 16 vCPUs (AMD EPYC).", "r²SCAN single point with band energies (14 atoms, 24 k-points, bands at 27 k-points): 42 s on 4 vCPUs (Intel Xeon).", "r²SCAN+SOC single point with band energies (14 atoms, 24 k-points, with a search for the band edges over many further k-points): 89 s on 16 vCPUs (AMD EPYC).", "Together these used 43 vCPU-minutes.", "Of these, the runs added for a study of the band edges with spin–orbit coupling (methods run: r²SCAN, r²SCAN+SOC) used 35 vCPU-minutes.", "A calculation may also rest on runs that weren't added for it."]}}